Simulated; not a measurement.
{"formula": "YbNiGa4", "space_group": "Cmcm", "property": "optical response and colour of a metal", "method": {"name": "r²SCAN", "program": "dft", "known_error": "In our tests on 21 metals, its reflectance near 633 nm missed the measured one by 4 percentage points in the median, but by 19 to 28 in copper, TiN and AuAl₂, and in an earlier test by 38 in VN."}, "notes": ["The spectrum is that of independent particles, without local fields or spin–orbit coupling. The free electrons' damping isn't calculated, but taken as 0.1 eV. The transitions between bands are smeared by 0.1 eV, and their lifetimes, which would smooth peaks and dips, are left out.", "A reflectance is a flat surface's at normal incidence, and the colour is that of its mirror reflection in daylight. They and ε are means over polarisations. The film is free-standing and has that mean ε, and the sunlight is AM1.5G. The sphere is far smaller than the wavelength, and a value for a range is a mean over photon energy.", "Correlation, which makes the electrons of a narrow f band heavier, is left out, so the real plasma energies are probably lower. r²SCAN misplaces the f levels of Yb, so the transitions from or to them are unreliable.", "The lowest plasmon is taken as the first energy at which ε₁ rises through zero with an ε₂ under 2, or under 5 if that zero is sharp. The strongest peak of energy loss can lie far higher. Over 8 eV ε₁ often grazes zero, so the plasmon can be many eV wide, and another zero could have counted. Its energy hasn't been tested against measurement.", "The remaining notes are on the crystal's structure and ground state.", "r²SCAN binds trivalent Yb too weakly, by about 0.6 eV for each Yb atom beyond its usual error, and divalent YbCl₂ by 0.4, in our tests against measurement. It also puts Yb's filled 4f levels too high, which narrows the gap of a compound of divalent Yb or closes it."], "structure": {"cell": {"a": 4.066, "b": 15.254, "c": 6.43}, "sites": [["Yb", "4c", 0, 0.3802, 0.25], ["Ni", "4c", 0, 0.7221, 0.25], ["Ga", "4a", 0, 0, 0], ["Ga", "4c", 0, 0.5704, 0.25], ["Ga", "8f", 0, 0.1863, 0.0497]], "relaxed_in": "r²SCAN", "starting_structure": "a calculated one from the Materials Project"}, "values": {"unscreened_plasma_energy_of_free_electrons_eV": 4.37, "least_unscreened_plasma_energy_over_polarisations_eV": 3.1, "polarisation_of_plasmon_and_onset": "along a", "lowest_plasmon_eV": 14.27, "interband_onset_eV": null, "reflectance_percent": {"450 nm": 62, "550 nm": 62, "633 nm": 63, "650 nm": 64}, "permittivity_at_633_nm": {"ε1": -6.0, "ε2": 26}, "interband_ε2": {"0.5 eV": 85, "0.75 eV": 74, "1 eV": 52, "1.25 eV": 40, "1.5 eV": 36, "2 eV": 26, "3 eV": 16, "5 eV": 6.8}, "plasmonic_quality_−ε1/ε2_at_633_nm": 0.23, "colour_CIELAB": {"L*": 83, "a*": 0, "b*": 1, "C*": 1}, "sunlight_absorbed_by_an_opaque_piece_percent": 34, "daylight_through_a_10_nm_film_percent": 17, "width_of_hyperbolic_range_eV": 0.0, "absorption_of_a_small_sphere_in_water_um2_per_um3": {"400 to 700 nm": 12, "700 to 1350 nm": 3.6}, "mean_interband_ε2_from_800_to_2500_nm": 56}, "ground_state": {"method": "r²SCAN", "program": "dft", "energy_above_hull_meV_per_atom": 0, "magnetic_order": "none"}, "notes_on_the_results": {"notes": ["The free electrons' plasma energy is 4.37 eV (5.5 along a, 3.1 along b and 4.1 along c). The plasmon is given for light polarised along a, where the crystal conducts best. With the transitions between bands, the lowest plasmon lies at 14.27 eV, where that polarisation's ε₁ rises through zero and ε₂, with the free electrons' part, is 0.37.", "For light polarised along a, the ε₂ of the transitions between bands is already over 1 at 0.3 eV, the lowest energy that is looked at, so no onset is given. A clear window, in which it stays under 1 just above the plasmon, is looked for only where the plasmon lies under 5 eV.", "At 633 nm, depending on the polarisation, it reflects 65% along a, 62% along b and 63% along c, a contrast of 3 points.", "The absorption of a small sphere of it in water has no strong, clear peak between 0.5 and 5 eV, but rises to 74 μm² per μm³ by 5 eV. The sphere's plasmon needs ε₁ near −3.5 and a small ε₂.", "From 0.32 eV to 1.19 eV, ε₁ is negative for one polarisation and positive for another, and that is the widest of several such stretches. But to count as hyperbolic it has to be larger in size than ε₂ in both, and no such range is 0.05 eV wide. Within that stretch it comes nearest at 0.92 eV, where ε is −36 + 50i along a, 10 + 58i along b and −20 + 68i along c.", "The remaining notes are on the crystal's structure and ground state.", "Spin–orbit coupling takes the ground state's density of states at the Fermi level from 0.37 to 0.50 per eV per atom."]}, "run_times": {"this_property": ["r²SCAN single point with independent-particle optics (12 atoms, 360 k-points, 80 empty bands): 50 min on 4 vCPUs (AMD EPYC)."]}}